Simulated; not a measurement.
{"material": "amorphous SiO₂/largely crystalline HfO₂ with an oxide layer of 50% Be and 50% Tm", "family": "dipole layers between amorphous silica and largely crystalline hafnia", "design": {"dopant": "Be", "codopant": "Tm", "share": 50}, "added_cations_1e14_per_cm2": {"Be": 3.63, "Tm": 3.63}, "method": "Learned potentials made this structure. NEP89 quenched the two films, and PET-MAD relaxed them, and then, with every mass set to 25 u, melted the middle of the stack at 5000 K, held it at 3200 K for 4.5 ps, cooled it to 1400 K in 9 ps and then to 100 K, and relaxed it. r²SCAN in our DFT code at 500 eV (PAW, Γ point, dipole correction) then relaxed it for up to 12 steps, towards 0.12 eV/Å. Atoms tagged 0 stayed where the potentials put them, and those tagged 2 moved as one body. The undoped stacks' and crystalline oxides' values were calculated beforehand in our DFT code, with the same PAW files. A threshold shift is the vacuum step of a blank, which is the same stack with a layer of HfO₂, less this stack's. The learned potential is poor for open 4f shells, so it melted Lu in place of Tm, and only the DFT relaxation tells the two apart. There Tm is trivalent, with its 4f electrons held in the core, so their levels are left out of the gap.", "check_against_measurements": "This method missed its check: for six elements, differences between mean shifts were 0.32 V off, where 0.25 was allowed and predicting no change gives 0.44. That supports a large change's direction, and not its size. The other quantities are unchecked. No measured shift was compared for Be. No measured shift was compared for Tm.", "limits": "There is no silicon channel, gate metal or fixed charge, and the layer was put at the interface by hand. The potentials have no explicit long-range electrostatics. PET-MAD's energies favour large dipoles more than r²SCAN's do, so it probably exaggerates differences between layers. The slab's free faces can set its gap. The melt's height is fixed by an assumed volume for each oxide, which the added thickness mostly repeats.", "note": "This is one small glass. Its step scatters from glass to glass by 0.6 to 1.2 V, depending on the layer, so only the mean of many is a prediction. A state's shares are as our DFT code divides it among the atoms, and another division would give other shares.", "caution": "Some of these results are doubtful; see the notes after them.", "zero_of_the_shifts": "The blank only adds HfO₂ to HfO₂, which should shift nothing, yet its vacuum step lies 0.26 ± 0.05 V from that of the stack with no layer, for an unknown cause. So the zero of these shifts is unsure by about that much, and those from the blank were mostly more negative than the measured ones. This layer's mean shift is negative from the blank and positive from the stack with no layer, so the calculation doesn't show which way it moves a threshold.", "threshold_shift_of_all_cells_V": {"mean": -0.06, "standard_error": 0.083, "cells": 127, "mean_from_the_stack_with_no_layer": 0.203}, "r2SCAN": {"vacuum_step_hafnia_less_silica_eV": -2.185, "slab_gap_eV": 3.263, "highest_filled_state_shares": {"O": 0.95, "Si": 0.04, "Hf": 0.0, "Be": 0.0, "Tm": 0.01}, "lowest_empty_state_shares": {"O": 0.5, "Si": 0.0, "Hf": 0.49, "Be": 0.0, "Tm": 0.0}, "threshold_shift_V": 0.692, "largest_force_left_eV_per_angstrom": 0.552, "dopants": {"Be": {"effective_coordination_number": 3.15, "oxygen_bond_angstrom": 1.574, "share_of_its_oxygens_on_Si": 0.42, "share_of_its_oxygens_on_Hf": 0.67}, "Tm": {"effective_coordination_number": 5.29, "oxygen_bond_angstrom": 2.232, "share_of_its_oxygens_on_Si": 0.53, "share_of_its_oxygens_on_Hf": 0.41}}, "Si_O_Si_bridges": 40, "oxygens_on_one_Si": 16, "O_O_bonds": 0}, "HSE06_on_that_structure": {"vacuum_step_hafnia_less_silica_eV": -2.352, "slab_gap_eV": 4.286}, "structure_from_the_learned_potentials": {"cell_angstrom": [10.5, 10.5, 28.0], "elements": "O Si Si O O Si Si O O Si O O Si O O O O O Si O O O O O O O O O Si O O Si O O O Si Si O O O Si O O O Si O O Si O O Si Si Si O Si O O O O Si O O Si Si Si O Si Si O O O O Hf Hf O Hf Hf O O O Hf Hf O O O O O O O O O O Hf O O O Hf Hf Hf O O O O O O Hf O Hf O O O O O O O O O Hf Hf Hf O O O Hf O O O Hf O O Hf Hf Hf O O Hf O O Hf O O Hf O Hf O O Be Be Tm O O O Be Tm O O O Tm Be Tm O O", "tags": "100010111110100100110000101010101110111100001000010111000110101000100110121112112212122212122221121221112221121211222221211111121211212222111122111111111111111111", "positions_angstrom": [[10.247, 0.16, 9.755], [2.773, 7.508, 5.978], [5.548, 6.995, 6.782], [3.584, 1.217, 7.723], [4.802, 10.119, 9.569], [3.217, 6.475, 8.489], [6.651, 10.246, 13.39], [2.766, 1.094, 10.288], [6.288, 8.257, 10.684], [5.862, 3.281, 17.962], [7.647, 2.578, 9.185], [2.497, 7.604, 7.578], [2.469, 1.253, 11.884], [8.548, 8.969, 5.82], [0.393, 4.509, 6.557], [10.061, 9.27, 11.933], [6.854, 7.806, 7.294], [10.115, 5.268, 8.92], [4.021, 1.004, 9.27], [4.253, 6.616, 12.506], [9.142, 8.653, 8.391], [6.147, 5.694, 6.021], [2.276, 0.732, 5.591], [8.913, 0.657, 7.358], [0.98, 3.981, 13.966], [10.33, 0.14, 5.213], [0.887, 1.014, 12.044], [8.212, 4.478, 7.264], [10.058, 0.372, 11.378], [4.796, 1.503, 5.441], [6.235, 0.069, 11.86], [2.027, 4.667, 6.511], [3.173, 6.631, 10.087], [8.829, 1.272, 11.785], [5.021, 2.179, 9.705], [0.05, 9.358, 8.811], [6.119, 3.278, 9.322], [3.303, 0.275, 12.82], [8.089, 0.661, 17.414], [1.84, 7.823, 12.072], [6.69, 4.342, 6.722], [7.545, 0.778, 5.097], [4.416, 7.71, 5.826], [2.776, 3.269, 6.101], [6.196, 9.795, 10.381], [5.593, 3.934, 7.864], [2.401, 5.958, 5.543], [9.656, 5.201, 7.373], [9.346, 6.672, 6.762], [9.338, 4.244, 11.373], [8.824, 0.057, 5.826], [2.356, 4.126, 13.111], [0.421, 8.046, 11.311], [0.814, 8.3, 9.76], [1.202, 10.078, 5.918], [2.55, 5.073, 7.999], [4.798, 6.534, 8.143], [10.079, 6.629, 11.397], [6.229, 4.121, 10.685], [6.364, 1.635, 5.854], [7.909, 6.113, 9.916], [6.475, 1.238, 7.436], [9.296, 5.501, 10.318], [3.366, 1.736, 6.208], [7.773, 1.135, 8.42], [0.888, 9.844, 7.509], [2.872, 6.628, 11.674], [8.456, 7.984, 7.086], [6.737, 3.186, 5.609], [2.003, 5.283, 12.029], [7.4, 10.483, 9.499], [1.851, 8.677, 5.325], [4.013, 5.723, 18.102], [4.591, 2.223, 22.477], [0.278, 1.908, 15.524], [8.316, 9.334, 18.266], [0.722, 7.049, 19.144], [2.84, 1.075, 22.901], [1.784, 10.155, 16.199], [3.684, 1.497, 15.214], [2.838, 10.14, 21.374], [6.343, 10.139, 21.372], [5.944, 3.517, 13.908], [4.59, 3.476, 20.895], [8.735, 6.288, 14.94], [6.343, 8.766, 22.842], [9.841, 8.765, 22.853], [8.102, 8.728, 20.89], [3.557, 7.595, 15.048], [2.838, 6.327, 22.902], [6.497, 9.787, 19.216], [4.591, 0.751, 21.086], [9.838, 4.885, 21.378], [8.09, 6.004, 21.082], [6.342, 1.074, 22.9], [2.511, 5.055, 19.241], [8.472, 1.756, 19.107], [4.59, 7.474, 22.474], [4.597, 3.288, 15.323], [1.082, 8.728, 20.89], [8.093, 3.478, 20.893], [8.667, 3.574, 14.233], [3.125, 10.186, 19.065], [5.626, 4.7, 18.759], [1.09, 0.755, 21.085], [2.837, 4.887, 21.38], [4.589, 6.001, 21.087], [0.926, 3.735, 18.409], [7.445, 8.507, 16.492], [6.342, 3.516, 22.848], [9.866, 8.031, 18.164], [8.093, 0.754, 21.082], [9.587, 10.479, 19.323], [10.225, 5.372, 19.214], [1.089, 3.476, 20.898], [2.836, 8.767, 22.842], [6.34, 6.326, 22.901], [8.093, 2.221, 22.476], [6.34, 4.888, 21.377], [5.482, 8.324, 15.675], [4.592, 8.726, 20.89], [1.88, 2.024, 18.173], [0.4, 7.718, 14.898], [7.168, 4.996, 14.712], [9.667, 10.146, 15.447], [7.507, 8.879, 13.718], [1.035, 4.295, 16.592], [8.092, 7.474, 22.473], [4.56, 9.765, 16.887], [9.836, 3.514, 22.852], [1.917, 8.166, 15.955], [3.142, 0.905, 17.292], [1.087, 7.475, 22.475], [3.958, 4.8, 16.504], [9.837, 6.322, 22.903], [9.841, 10.136, 21.376], [9.84, 1.07, 22.903], [1.088, 6.002, 21.087], [4.73, 9.068, 18.767], [5.702, 6.447, 14.853], [7.289, 1.076, 14.029], [8.914, 8.325, 15.022], [2.84, 3.516, 22.853], [1.09, 2.221, 22.48], [5.274, 9.89, 14.302], [2.205, 7.289, 17.787], [0.766, 3.368, 15.423], [0.495, 0.417, 15.662], [6.296, 6.266, 11.222], [4.566, 2.422, 17.426], [5.077, 7.409, 17.709], [2.808, 2.78, 12.382], [4.225, 6.276, 14.099], [9.833, 5.225, 13.263], [3.53, 4.679, 14.094], [6.535, 3.62, 16.461], [9.595, 2.959, 18.204], [8.632, 1.687, 15.532], [4.001, 0.396, 14.116], [7.642, 2.965, 12.253], [6.617, 2.316, 18.961], [7.485, 5.448, 12.805]]}, "structure_after_r2SCAN": {"cell_angstrom": [10.5, 10.5, 28.0], "elements": "O Si Si O O Si Si O O Si O O Si O O O O O Si O O O O O O O O O Si O O Si O O O Si Si O O O Si O O O Si O O Si O O Si Si Si O Si O O O O Si O O Si Si Si O Si Si O O O O Hf Hf O Hf Hf O O O Hf Hf O O O O O O O O O O Hf O O O Hf Hf Hf O O O O O O Hf O Hf O O O O O O O O O Hf Hf Hf O O O Hf O O O Hf O O Hf Hf Hf O O Hf O O Hf O O Hf O Hf O O Be Be Tm O O O Be Tm O O O Tm Be Tm O O", "tags": "100010111110100100110000101010101110111100001000010111000110101000100110121112112212122212122221121221112221121211222221211111121211212222111122111111111111111111", "positions_angstrom": [[10.223, 0.167, 9.734], [2.773, 7.508, 5.978], [5.548, 6.995, 6.782], [3.584, 1.217, 7.723], [4.811, 10.092, 9.488], [3.217, 6.475, 8.489], [6.607, 10.206, 13.244], [2.681, 0.987, 10.149], [6.293, 8.303, 10.706], [5.686, 3.116, 17.727], [7.608, 2.559, 9.23], [2.497, 7.604, 7.578], [2.412, 1.173, 11.729], [8.548, 8.969, 5.82], [0.393, 4.509, 6.557], [10.09, 9.297, 11.941], [6.854, 7.806, 7.294], [10.115, 5.268, 8.92], [4.006, 0.963, 9.235], [4.22, 6.533, 12.417], [9.142, 8.653, 8.391], [6.147, 5.694, 6.021], [2.276, 0.732, 5.591], [8.913, 0.657, 7.358], [0.9, 3.73, 13.612], [10.33, 0.14, 5.213], [0.834, 1.091, 11.97], [8.212, 4.478, 7.264], [10.032, 0.378, 11.347], [4.796, 1.503, 5.441], [6.179, 0.177, 11.756], [2.027, 4.667, 6.511], [3.177, 6.681, 10.059], [8.775, 1.227, 11.769], [4.969, 2.161, 9.715], [0.05, 9.358, 8.811], [6.064, 3.253, 9.305], [3.196, 0.115, 12.602], [7.745, 0.655, 17.131], [1.83, 7.781, 12.069], [6.69, 4.342, 6.722], [7.545, 0.778, 5.097], [4.416, 7.71, 5.826], [2.776, 3.269, 6.101], [6.186, 9.82, 10.327], [5.593, 3.934, 7.864], [2.401, 5.958, 5.543], [9.656, 5.201, 7.373], [9.346, 6.672, 6.762], [9.323, 4.282, 11.353], [8.824, 0.057, 5.826], [2.298, 3.996, 12.851], [0.418, 8.052, 11.313], [0.821, 8.316, 9.771], [1.202, 10.078, 5.918], [2.55, 5.073, 7.999], [4.798, 6.534, 8.143], [10.041, 6.661, 11.376], [6.193, 4.127, 10.642], [6.364, 1.635, 5.854], [7.898, 6.128, 9.87], [6.475, 1.238, 7.436], [9.283, 5.531, 10.298], [3.366, 1.736, 6.208], [7.773, 1.135, 8.42], [0.888, 9.844, 7.509], [2.836, 6.595, 11.612], [8.456, 7.984, 7.086], [6.737, 3.186, 5.609], [1.963, 5.229, 11.855], [7.416, 10.463, 9.467], [1.851, 8.677, 5.325], [3.876, 5.568, 17.806], [4.416, 2.07, 22.08], [0.101, 1.612, 15.186], [8.209, 9.289, 17.743], [0.542, 6.883, 18.753], [2.665, 0.921, 22.504], [1.676, 9.96, 15.866], [3.603, 1.356, 14.919], [2.663, 9.987, 20.976], [6.168, 9.986, 20.974], [5.924, 3.44, 13.678], [4.416, 3.323, 20.498], [8.567, 6.196, 15.04], [6.168, 8.613, 22.444], [9.666, 8.612, 22.456], [7.927, 8.575, 20.493], [3.359, 7.429, 14.807], [2.664, 6.174, 22.505], [6.376, 9.632, 18.828], [4.416, 0.598, 20.689], [9.663, 4.732, 20.98], [7.915, 5.851, 20.685], [6.167, 0.921, 22.503], [2.31, 4.886, 18.838], [8.259, 1.651, 18.771], [4.415, 7.32, 22.076], [4.537, 3.121, 15.03], [0.908, 8.574, 20.493], [7.918, 3.325, 20.496], [8.64, 3.596, 14.138], [2.947, 10.052, 18.722], [5.515, 4.58, 18.476], [0.915, 0.602, 20.687], [2.662, 4.734, 20.983], [4.414, 5.848, 20.69], [0.702, 3.58, 17.946], [7.199, 8.361, 16.148], [6.167, 3.362, 22.451], [9.667, 7.858, 17.865], [7.918, 0.601, 20.684], [9.416, 10.404, 18.92], [10.046, 5.186, 18.821], [0.914, 3.323, 20.5], [2.661, 8.614, 22.444], [6.165, 6.173, 22.503], [7.918, 2.068, 22.078], [6.165, 4.734, 20.98], [5.292, 8.201, 15.421], [4.417, 8.573, 20.493], [1.632, 1.851, 17.794], [0.216, 7.387, 14.356], [7.076, 4.939, 14.586], [9.532, 9.728, 15.819], [7.508, 8.84, 13.404], [0.815, 4.089, 16.126], [7.917, 7.32, 22.076], [4.427, 9.699, 16.566], [9.661, 3.36, 22.454], [1.658, 7.987, 15.54], [2.98, 0.774, 16.966], [0.912, 7.321, 22.077], [3.878, 4.614, 16.244], [9.662, 6.169, 22.505], [9.666, 9.982, 20.978], [9.665, 0.917, 22.505], [0.913, 5.849, 20.689], [4.589, 8.97, 18.412], [5.545, 6.303, 14.696], [7.216, 0.943, 14.051], [8.767, 8.161, 14.75], [2.665, 3.363, 22.456], [0.915, 2.067, 22.082], [5.193, 9.735, 14.033], [1.947, 7.095, 17.34], [0.614, 3.062, 15.006], [0.299, 0.166, 15.58], [6.264, 6.288, 11.144], [4.388, 2.286, 17.165], [4.844, 7.293, 17.402], [2.891, 2.686, 12.157], [4.108, 6.103, 13.956], [9.839, 5.286, 13.279], [3.434, 4.544, 13.887], [6.437, 3.418, 16.248], [9.353, 2.788, 17.69], [8.47, 1.822, 15.459], [3.92, 0.222, 13.872], [7.644, 2.993, 12.073], [6.37, 2.152, 18.774], [7.491, 5.512, 12.745]]}, "notes_on_the_results": {"known_limit": "Where our DFT code holds a lanthanide's 4f shell in the core, it uses pslibrary's PAW files with an added f projector. That projector was set by agreement with VASP, so a repeat in VASP isn't wholly independent. "}, "run_times": ["melt and quench of 2 cells with the learned potential PET-MAD, 64 runs (162 atoms): 2,083 to 5,245 s each on 4 vCPUs (AMD EPYC, Intel Xeon).", "r²SCAN relaxation in our DFT code, 128 runs (162 atoms): 116 to 1,040 s each on 16 vCPUs (AMD EPYC, Intel Xeon).", "HSE06 single point in our DFT code, 4 runs (162 atoms): 441 to 1,067 s each on 16 vCPUs (AMD EPYC, Intel Xeon)."]}